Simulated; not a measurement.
{"formula": "PdVF6", "space_group": "P-1", "property": "band gap and magnetic moments under pressure", "method": {"name": "r²SCAN+U (U = 1 eV on V), from cells of slightly less and more volume with the shape and atoms relaxed, at 0 K", "program": "dft", "known_error": "In our tests of r²SCAN on nine mostly stiff crystals without moments, the gap's dE/d ln V was on average 1.0 eV from the measured one and its dE/dP 7 meV per GPa, though a soft crystal's error per GPa can be many times that, and those tests say nothing of a magnet's slopes."}, "notes": ["The remaining notes are on the crystal's structure and ground state.", "r²SCAN+U can choose the wrong magnetic order, or give one to a crystal that really has none.", "With a U, an order of the d orbitals can distort a crystal far more than it really does."], "caution": "Some of these results are doubtful; see the notes after them.", "values": {"gap_slope_with_pressure_meV_per_GPa": -9.9, "gap_slope_with_log_volume_eV": 0.28, "least_direct_gap_slope_with_log_volume_eV": -0.03, "log_moment_slope_with_log_volume": 0.0, "hydrostatic_bulk_modulus_GPa": 27.8}, "structure": {"cell": {"a": 5.038, "b": 5.049, "c": 5.471, "alpha": 90.14, "beta": 116.81, "gamma": 119.74}, "sites": [["Pd", "1a", 0, 0, 0], ["V", "1g", 0, 0.5, 0.5], ["F", "2i", 0.1359, 0.7163, 0.26], ["F", "2i", 0.1438, 0.8756, 0.722], ["F", "2i", 0.4507, 0.5904, 0.7324]], "relaxed_in": "r²SCAN+U (U = 1 eV on V)", "starting_structure": "a calculated one from the Open Quantum Materials Database"}, "ground_state": {"method": "r²SCAN+U", "program": "dft", "energy_above_hull_meV_per_atom": 0, "band_gap_eV": 1.19, "magnetic_order": "antiferromagnetic"}, "notes_on_the_results": {"notes": ["With 2% less and more volume (steps of 0.02 in ln V), and the shape and atoms relaxed, in the same magnetic order, the pressure changes by +0.61 and −0.50 GPa, which is a bulk modulus of 27.8 GPa. Each 1% of volume changes a by 0.50%, b by 0.50% and c by 0.13%, and the angles too.", "The r²SCAN+U gap changes by −5 meV when squeezed and by +6 meV when stretched, so dE/d ln V is 0.28 eV and dE/dP is −9.9 meV per GPa.", "The least direct gap changes by +1 meV when squeezed and by 0 meV when stretched, so its dE/d ln V is −0.03 eV and its dE/dP is 1.0 meV per GPa.", "The integral of the spin density's size, which is 0.36 μB per atom, changes by −0.01% when squeezed and by −0.01% when stretched, so d ln m/d ln V is 0.00.", "A slope of under 1 eV in the volume is within the method's error, so even its sign is unsure.", "The remaining notes are on the crystal's structure and ground state.", "The crystal's relaxation began in space group R-3 with 8 atoms in the primitive cell, and didn't keep that symmetry.", "Against the structure on which the magnetic orders were first compared, the lowest one's relaxation strains the crystal by up to 1.7% and shifts atoms by up to 0.08 Å.", "The crystal has moments on Pd, which has no U, and in our tests on such compounds the gap in r²SCAN+U was typically a third of HSE06's."]}, "run_times": {"this_property": ["r²SCAN+U relaxation in a fixed cell, 11 runs (16 atoms, 192 k-points, spin-polarised): from 32 s (2 steps) to 83 s (6 steps) on 16 vCPUs (AMD EPYC), summing to 11 min.", "r²SCAN+U single point with band energies, 3 runs (16 atoms, 192 k-points, spin-polarised): from 26 s to 41 s (both of those: bands at 95 k-points) on 16 vCPUs (AMD EPYC), summing to 99 s.", "Together these used 3.3 vCPU-hours."]}}